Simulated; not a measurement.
{"formula": "TaNb4V", "space_group": "P-3m1", "property": "magnetic ground state among collinear orders", "method": {"name": "r²SCAN", "program": "dft", "known_error": "On metals of V to Ni other than oxides and halides in our tests, it told rightly whether a magnet has a net moment or is an antiferromagnet in 82 of 96, made strong magnets' net moments 14% too large on average, and gave moments to 13 of 22 that have no magnetic order. Its competing phases and elements may have used any of our builds. Put on one zero, their energies agreed within 0.13 meV per atom in nine of ten, but about one magnetic run in fifty ended in another state."}, "notes": ["The moments are spins alone, and a site's is that within a sphere whose radius is about 0.4 of its atom's shortest bond.", "A label such as Nb1 counts that element's sites, in the structure's order.", "The values with spin–orbit coupling rest on a further run, with no atom moved and the spins started along c. All the others leave it out.", "The polarisation is averaged over about 0.1 eV.", "Moments that are too large can reverse the polarisation's sign, as they do in iron.", "In our tests r²SCAN made most magnetic metals' net moments too large, a few by over half. A weak moment can be several times too large, and even a large one may not be real."], "caution": "Some of these results are doubtful; see the notes after them.", "structure": {"cell": {"a": 4.621, "c": 5.672}, "sites": [["Ta", "1a", 0, 0, 0], ["Nb", "2d", "1/3", "2/3", 0.1769], ["Nb", "2d", "1/3", "2/3", 0.6718], ["V", "1b", 0, 0, 0.5]], "relaxed_in": "r²SCAN", "starting_structure": "a calculated one from the Alexandria database"}, "values": {"magnetic_order": "ferromagnetic", "kind_of_order_is_decided_in_this_method": true, "net_moment_μB_per_formula_unit": 1.54, "magnetisation_T": 0.17, "site_moments_μB": {"Ta": 0.18, "Nb1": -0.15, "Nb2": -0.09, "V": 1.64}, "spin_polarisation_at_fermi_level_percent": 0, "with_spin_orbit": {"sizes_of_spin_moments_μB": {"Ta": 0.18, "V": 1.68}, "net_spin_moment_μB_per_formula_unit": 1.68}, "without_it_on_the_same_k_points": {"sizes_of_spin_moments_μB": {"Ta": 0.18, "V": 1.69}, "net_spin_moment_μB_per_formula_unit": 1.7}, "list_of_orders": [{"order": "parallel spins", "energy_meV_per_magnetic_atom": 0}, {"order": "spins opposed in 2/3 of the V–V pairs at 4.62 Å and none at 5.67 Å", "energy_meV_per_magnetic_atom": 42}, {"order": "spins opposed in 1/3 of the V–V pairs at 4.62 Å and none at 5.67 Å", "energy_meV_per_magnetic_atom": 48}, {"order": "spins opposed in none of the V–V pairs at 4.62 Å and all at 5.67 Å", "energy_meV_per_magnetic_atom": 57}]}, "ground_state": {"method": "r²SCAN", "program": "dft", "energy_above_hull_meV_per_atom": 53}, "notes_on_the_results": {"notes": ["By their coarse meshes of k-points, the list's energies can be several meV off.", "This is the lowest state found from six collinear starts. The list's distances and energies, per V, are from rougher runs with fewer k-points, on the structure relaxed from parallel spins. With the two compared states relaxed and with the full k-points, the best other state lies 30 meV per V higher. The list leaves out further states, from +58 up."]}}